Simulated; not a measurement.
{"material": "amorphous SiO₂/largely crystalline HfO₂ with an oxide layer of 75% Lu and 25% Ca", "family": "dipole layers between amorphous silica and largely crystalline hafnia", "design": {"dopant": "Ca", "codopant": "Lu", "share": 75}, "added_cations_1e14_per_cm2": {"Ca": 1.81, "Lu": 5.44}, "method": "Learned potentials made this structure. NEP89 quenched the two films, and PET-MAD relaxed them, and then, with every mass set to 25 u, melted the middle of the stack at 5000 K, held it at 3200 K for 4.5 ps, cooled it to 1400 K in 9 ps and then to 100 K, and relaxed it. r²SCAN at 500 eV (PAW, Γ point, dipole correction) then relaxed it for up to 12 steps, towards 0.12 eV/Å. Atoms tagged 0 stayed where the potentials put them, and those tagged 2 moved as one body. The undoped stacks' and crystalline oxides' values were calculated beforehand in the DFT code, with the same PAW files. A threshold shift is the vacuum step of a blank, which is the same stack with a layer of HfO₂, less this stack's.", "check_against_measurements": "This method missed its check: for six elements, differences between mean shifts were 0.32 V off, where 0.25 was allowed and predicting no change gives 0.44. That supports a large change's direction, and not its size. The other quantities are unchecked. No measured shift was compared for Ca. No measured shift was compared for Lu.", "limits": "There is no silicon channel, gate metal or fixed charge, and the layer was put at the interface by hand. The potentials have no explicit long-range electrostatics. PET-MAD's energies favour large dipoles more than r²SCAN's do, so it probably exaggerates differences between layers. The slab's free faces can set its gap. The melt's height is fixed by an assumed volume for each oxide, which the added thickness mostly repeats.", "note": "This is one small glass. Its step scatters from glass to glass by 0.6 to 1.2 V, depending on the layer, so only the mean of many is a prediction. A state's shares are as the DFT code divides it among the atoms, and another division would give other shares.", "zero_of_the_shifts": "The blank only adds HfO₂ to HfO₂, which should shift nothing, yet its vacuum step lies 0.26 ± 0.05 V from that of the stack with no layer, for an unknown cause. So the zero of these shifts is unsure by about that much, and those from the blank were mostly more negative than the measured ones.", "threshold_shift_of_all_cells_V": {"mean": -0.442, "standard_error": 0.078, "cells": 128, "mean_from_the_stack_with_no_layer": -0.178}, "r2SCAN": {"vacuum_step_hafnia_less_silica_eV": -1.534, "slab_gap_eV": 4.077, "highest_filled_state_shares": {"O": 0.9, "Si": 0.01, "Hf": 0.01, "Ca": 0.0, "Lu": 0.07}, "lowest_empty_state_shares": {"O": 0.39, "Si": 0.0, "Hf": 0.61, "Ca": 0.0, "Lu": 0.0}, "threshold_shift_V": -0.11, "largest_force_left_eV_per_angstrom": 0.104, "dopants": {"Ca": {"effective_coordination_number": 4.96, "oxygen_bond_angstrom": 2.327, "share_of_its_oxygens_on_Si": 0.45, "share_of_its_oxygens_on_Hf": 0.55}, "Lu": {"effective_coordination_number": 5.22, "oxygen_bond_angstrom": 2.203, "share_of_its_oxygens_on_Si": 0.32, "share_of_its_oxygens_on_Hf": 0.64}}, "Si_O_Si_bridges": 41, "oxygens_on_one_Si": 14, "O_O_bonds": 0}, "structure_from_the_learned_potentials": {"cell_angstrom": [10.5, 10.5, 29.0], "elements": "O Si Si O O Si Si O O Si O O Si O O O O O Si O O O O O O O O O Si O O Si O O O Si Si O O O Si O O O Si O O Si O O Si Si Si O Si O O O O Si O O Si Si Si O Si Si O O O O O O Hf O Hf Hf O O O O Hf Hf O Hf O O O O O O Hf Hf O O Hf Hf O O Hf O O Hf Hf O O O O Hf Hf O O Hf O O Hf O O O O O Hf O O Hf O Hf O Hf O O O O Hf O O O Hf O O O O Hf O O O O O O Ca Ca Lu Lu O O Lu Lu Lu O O O Lu", "tags": "0111010000010110100011110101010100000000111101111010001110010101110110011122112221212211122212112211221222211112112111221212121112222212112211211111111111111111111", "positions_angstrom": [[0.079, 10.281, 7.751], [5.745, 1.768, 14.065], [7.37, 5.74, 11.217], [1.147, 3.593, 9.924], [1.404, 2.57, 7.547], [6.827, 3.475, 9.232], [5.028, 10.358, 7.115], [2.867, 2.865, 5.437], [10.083, 4.404, 7.771], [9.795, 4.608, 6.159], [2.537, 8.238, 8.519], [8.206, 2.968, 9.921], [1.362, 2.436, 5.926], [8.668, 9.186, 12.11], [4.778, 0.487, 11.083], [9.0, 10.304, 5.592], [8.343, 7.033, 10.78], [5.268, 10.115, 8.694], [1.043, 3.939, 8.347], [8.203, 4.44, 5.808], [8.726, 9.154, 9.338], [8.469, 5.099, 12.279], [0.814, 2.995, 12.528], [0.994, 8.834, 10.469], [4.459, 1.349, 6.812], [1.967, 5.749, 18.779], [0.972, 0.906, 5.535], [6.411, 8.865, 10.67], [0.024, 10.211, 6.113], [2.42, 4.88, 11.877], [4.045, 9.175, 6.582], [4.739, 2.142, 11.24], [6.815, 3.069, 7.591], [0.403, 8.743, 5.592], [2.076, 5.134, 7.952], [9.358, 0.05, 8.803], [3.682, 5.298, 8.174], [0.218, 3.483, 5.399], [10.279, 6.094, 5.709], [7.656, 1.917, 5.472], [2.671, 6.025, 10.807], [0.678, 7.836, 12.95], [6.383, 2.749, 15.154], [3.17, 2.487, 11.227], [0.621, 7.326, 6.332], [3.842, 5.558, 9.774], [4.225, 1.33, 14.515], [5.918, 10.343, 10.149], [7.255, 0.688, 10.435], [2.228, 7.192, 6.122], [0.44, 5.561, 16.195], [4.264, 2.882, 6.283], [7.805, 0.562, 6.337], [8.265, 0.832, 7.882], [8.519, 1.666, 10.805], [5.513, 2.767, 9.928], [6.888, 5.017, 9.796], [6.435, 10.212, 6.333], [4.238, 3.925, 7.54], [1.712, 8.503, 11.94], [4.31, 6.599, 7.42], [2.486, 9.882, 16.125], [3.308, 7.849, 7.13], [1.843, 3.409, 11.41], [1.145, 7.776, 9.206], [9.789, 0.941, 10.075], [7.058, 3.302, 6.02], [8.083, 8.628, 10.731], [1.282, 6.383, 10.042], [5.545, 3.432, 5.403], [0.199, 7.421, 7.917], [6.595, 0.388, 13.868], [7.25, 6.993, 16.47], [4.902, 8.77, 14.567], [4.09, 3.682, 22.076], [0.208, 3.685, 23.55], [5.536, 8.74, 19.385], [2.792, 3.766, 18.179], [5.506, 5.437, 21.593], [2.976, 5.432, 21.788], [2.65, 0.181, 23.598], [0.164, 0.188, 17.604], [6.754, 1.931, 23.176], [0.186, 5.255, 19.532], [8.227, 5.433, 21.788], [6.755, 8.931, 23.176], [1.569, 0.304, 19.819], [1.521, 6.829, 16.312], [5.53, 2.523, 12.591], [7.899, 7.181, 23.6], [5.459, 3.685, 23.548], [5.503, 1.935, 21.59], [3.44, 10.073, 14.467], [1.505, 8.93, 23.177], [6.82, 6.903, 19.44], [9.532, 3.68, 19.992], [1.505, 5.431, 23.178], [4.091, 7.183, 22.077], [9.796, 7.135, 19.922], [9.555, 8.649, 17.862], [1.504, 1.932, 23.176], [0.209, 0.185, 23.549], [4.261, 7.165, 19.872], [9.342, 3.682, 22.076], [9.341, 7.184, 22.076], [0.208, 7.187, 23.552], [0.254, 1.936, 21.592], [4.64, 0.12, 19.788], [9.415, 0.201, 19.942], [0.326, 9.144, 19.48], [5.505, 2.096, 19.383], [2.977, 8.931, 21.788], [4.139, 2.133, 17.984], [5.452, 5.39, 19.387], [7.9, 0.181, 23.598], [8.646, 8.572, 14.673], [0.32, 1.889, 19.417], [4.24, 3.774, 19.954], [2.649, 7.179, 23.6], [2.976, 1.934, 21.787], [6.56, 3.892, 18.645], [8.226, 8.933, 21.788], [3.018, 7.121, 17.74], [2.651, 3.681, 23.601], [1.503, 3.541, 19.679], [9.34, 0.183, 22.075], [6.947, 1.331, 18.317], [0.224, 1.924, 16.26], [9.392, 2.198, 17.842], [4.09, 0.183, 22.075], [5.458, 0.186, 23.549], [0.256, 5.437, 21.593], [8.227, 1.933, 21.786], [5.458, 7.186, 23.551], [8.276, 7.133, 18.055], [0.255, 8.936, 21.592], [7.118, 9.11, 18.16], [4.23, 5.392, 17.737], [6.755, 5.431, 23.177], [5.505, 8.935, 21.593], [1.725, 2.035, 17.709], [10.145, 5.64, 14.763], [7.901, 3.681, 23.6], [8.557, 0.119, 17.949], [9.26, 2.995, 15.373], [1.243, 4.149, 16.51], [2.999, 7.434, 11.574], [0.159, 0.586, 14.81], [4.449, 8.673, 17.716], [1.953, 8.552, 18.603], [5.046, 8.057, 12.398], [0.362, 9.033, 15.919], [9.574, 3.679, 13.402], [6.759, 8.922, 15.744], [8.717, 1.889, 12.374], [2.574, 9.635, 12.702], [9.267, 7.152, 13.25], [7.546, 2.935, 16.841], [2.934, 0.146, 18.122], [9.855, 5.714, 17.538], [6.161, 6.306, 12.07], [8.102, 0.261, 16.064], [8.721, 0.144, 13.842]]}, "structure_after_r2SCAN": {"cell_angstrom": [10.5, 10.5, 29.0], "elements": "O Si Si O O Si Si O O Si O O Si O O O O O Si O O O O O O O O O Si O O Si O O O Si Si O O O Si O O O Si O O Si O O Si Si Si O Si O O O O Si O O Si Si Si O Si Si O O O O O O Hf O Hf Hf O O O O Hf Hf O Hf O O O O O O Hf Hf O O Hf Hf O O Hf O O Hf Hf O O O O Hf Hf O O Hf O O Hf O O O O O Hf O O Hf O Hf O Hf O O O O Hf O O O Hf O O O O Hf O O O O O O Ca Ca Lu Lu O O Lu Lu Lu O O O Lu", "tags": "0111010000010110100011110101010100000000111101111010001110010101110110011122112221212211122212112211221222211112112111221212121112222212112211211111111111111111111", "positions_angstrom": [[0.079, 10.281, 7.751], [5.463, 1.64, 13.872], [7.312, 5.636, 11.062], [1.029, 3.581, 9.909], [1.404, 2.57, 7.547], [6.713, 3.373, 9.211], [5.028, 10.358, 7.115], [2.867, 2.865, 5.437], [10.083, 4.404, 7.771], [9.795, 4.608, 6.159], [2.537, 8.238, 8.519], [8.074, 2.898, 9.95], [1.362, 2.436, 5.926], [8.586, 8.956, 11.96], [4.68, 0.37, 11.05], [9.0, 10.304, 5.592], [8.277, 6.881, 10.493], [5.268, 10.115, 8.694], [1.043, 3.939, 8.347], [8.203, 4.44, 5.808], [8.709, 9.123, 9.241], [8.431, 4.918, 12.029], [0.697, 2.863, 12.478], [0.902, 8.739, 10.466], [4.459, 1.349, 6.812], [1.582, 5.289, 18.557], [0.972, 0.906, 5.535], [6.356, 8.745, 10.542], [0.024, 10.211, 6.113], [2.372, 4.734, 11.843], [4.045, 9.175, 6.582], [4.568, 2.026, 11.12], [6.815, 3.069, 7.591], [0.403, 8.743, 5.592], [2.076, 5.134, 7.952], [9.358, 0.05, 8.803], [3.682, 5.298, 8.174], [0.218, 3.483, 5.399], [10.279, 6.094, 5.709], [7.656, 1.917, 5.472], [2.604, 5.924, 10.817], [0.529, 7.729, 12.972], [6.151, 2.538, 14.996], [2.995, 2.328, 11.052], [0.621, 7.326, 6.332], [3.812, 5.544, 9.784], [3.953, 1.226, 14.374], [5.868, 10.263, 10.152], [7.205, 0.578, 10.419], [2.228, 7.192, 6.122], [0.118, 5.169, 15.994], [4.264, 2.882, 6.283], [7.805, 0.562, 6.337], [8.265, 0.832, 7.882], [8.424, 1.58, 10.792], [5.393, 2.611, 9.822], [6.685, 4.92, 9.721], [6.435, 10.212, 6.333], [4.238, 3.925, 7.54], [1.566, 8.387, 11.949], [4.31, 6.599, 7.42], [2.174, 9.636, 15.861], [3.308, 7.849, 7.13], [1.729, 3.294, 11.365], [1.145, 7.729, 9.197], [9.744, 0.921, 10.092], [7.058, 3.302, 6.02], [8.018, 8.478, 10.55], [1.248, 6.316, 10.016], [5.545, 3.432, 5.403], [0.199, 7.421, 7.917], [6.237, 0.268, 13.484], [6.9, 6.388, 16.327], [4.686, 8.512, 14.409], [3.616, 3.212, 21.788], [-0.266, 3.214, 23.262], [5.132, 8.275, 19.119], [2.412, 3.324, 17.923], [5.031, 4.966, 21.305], [2.502, 4.961, 21.5], [2.176, -0.29, 23.311], [-0.201, -0.27, 17.394], [6.28, 1.461, 22.888], [-0.202, 4.767, 19.268], [7.753, 4.962, 21.5], [6.28, 8.46, 22.888], [1.147, -0.158, 19.602], [1.188, 6.425, 16.124], [5.264, 2.525, 12.477], [7.425, 6.71, 23.312], [4.985, 3.214, 23.26], [5.029, 1.464, 21.303], [3.306, 9.907, 14.339], [1.031, 8.459, 22.89], [6.383, 6.47, 19.237], [9.098, 3.215, 19.698], [1.03, 4.96, 22.891], [3.617, 6.712, 21.789], [9.355, 6.663, 19.641], [9.17, 8.19, 17.546], [1.03, 1.461, 22.888], [-0.265, -0.286, 23.262], [3.804, 6.717, 19.584], [8.868, 3.212, 21.788], [8.867, 6.713, 21.788], [-0.266, 6.716, 23.264], [-0.22, 1.465, 21.305], [4.233, -0.337, 19.498], [8.977, -0.272, 19.665], [-0.08, 8.698, 19.177], [5.112, 1.642, 19.101], [2.503, 8.46, 21.5], [3.767, 1.692, 17.703], [5.032, 4.943, 19.141], [7.426, -0.29, 23.311], [8.254, 8.158, 14.445], [-0.087, 1.42, 19.165], [3.811, 3.314, 19.675], [2.175, 6.708, 23.313], [2.502, 1.463, 21.499], [6.179, 3.477, 18.471], [7.752, 8.462, 21.5], [2.666, 6.667, 17.546], [2.176, 3.211, 23.314], [1.086, 3.085, 19.424], [8.866, -0.288, 21.787], [6.588, 0.943, 18.051], [-0.101, 1.541, 16.027], [9.028, 1.721, 17.575], [3.616, -0.288, 21.787], [4.984, -0.284, 23.261], [-0.218, 4.966, 21.306], [7.753, 1.463, 21.498], [4.984, 6.715, 23.264], [7.917, 6.684, 17.903], [-0.219, 8.465, 21.304], [6.763, 8.637, 17.957], [3.843, 4.924, 17.474], [6.281, 4.96, 22.89], [5.031, 8.465, 21.305], [1.347, 1.594, 17.496], [9.871, 5.347, 14.555], [7.426, 3.21, 23.313], [8.16, -0.316, 17.656], [8.99, 2.707, 15.223], [0.927, 3.744, 16.262], [2.875, 7.319, 11.634], [-0.25, 0.205, 14.623], [4.113, 8.18, 17.424], [1.573, 8.138, 18.324], [4.988, 7.969, 12.256], [0.1, 8.632, 15.624], [9.39, 3.486, 13.292], [6.447, 8.324, 15.612], [8.553, 1.707, 12.367], [2.395, 9.586, 12.618], [9.081, 6.916, 13.019], [7.268, 2.689, 16.694], [2.528, -0.279, 17.905], [9.496, 5.245, 17.294], [6.272, 6.304, 12.062], [7.623, -0.244, 15.803], [8.318, -0.165, 13.682]]}, "run_times": ["melt and quench of 2 cells with the learned potential PET-MAD, 64 runs (163 atoms): 2,431 to 6,362 s each on 4 vCPUs (AMD EPYC, Intel Xeon).", "r²SCAN relaxation, 128 runs (163 atoms): 152 to 1,458 s each on 16 vCPUs (AMD EPYC, Intel Xeon).", "HSE06 single point, 4 runs (163 atoms): 861 to 1,273 s each on 16 vCPUs (AMD EPYC, Intel Xeon)."]}